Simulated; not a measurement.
{"formula": "Y4SbTe3", "space_group": "I4/mmm", "property": "optical response and colour of a metal", "method": {"name": "r²SCAN+rVV10", "program": "dft", "known_error": "In our tests on 21 metals, its reflectance near 633 nm missed the measured one by 4 percentage points in the median, but by 19 to 28 in copper, TiN and AuAl₂, and in an earlier test by 38 in VN."}, "notes": ["The spectrum is that of independent particles, without local fields or spin–orbit coupling. The free electrons' damping isn't calculated, but taken as 0.1 eV. The transitions between bands are smeared by 0.1 eV, and their lifetimes, which would smooth peaks and dips, are left out.", "A reflectance is a flat surface's at normal incidence, and the colour is that of its mirror reflection in daylight. They and ε are means over polarisations. The film is free-standing and has that mean ε, and the sunlight is AM1.5G. The sphere is far smaller than the wavelength, and a value for a range is a mean over photon energy. The dip is the lowest clear local minimum from 390 to 750 nm, and its place is only rough.", "The lowest plasmon is taken as the first energy at which ε₁ rises through zero with an ε₂ under 2, or under 5 if that zero is sharp. The strongest peak of energy loss can lie far higher."], "values": {"unscreened_plasma_energy_of_free_electrons_eV": 4.73, "least_unscreened_plasma_energy_over_polarisations_eV": 3.73, "polarisation_of_plasmon_and_onset": "across c", "lowest_plasmon_eV": 1.74, "interband_onset_eV": null, "width_of_clear_window_above_plasmon_eV": 0.0, "reflectance_percent": {"450 nm": 25, "550 nm": 19, "633 nm": 14, "650 nm": 14}, "permittivity_at_633_nm": {"ε1": 2.2, "ε2": 2.7}, "dip_in_reflectance": {"wavelength_nm": 660, "reflectance_percent": 14}, "interband_ε2": {"0.5 eV": 16, "0.75 eV": 3.6, "1 eV": 1.9, "1.25 eV": 1.4, "1.5 eV": 1.5, "2 eV": 2.5, "3 eV": 5.5, "5 eV": 9.9}, "colour_CIELAB": {"L*": 50, "a*": -4, "b*": -11, "C*": 12}, "sunlight_absorbed_by_an_opaque_piece_percent": 51, "daylight_through_a_10_nm_film_percent": 69, "width_of_hyperbolic_range_eV": 0.0, "absorption_of_a_small_sphere_in_water_um2_per_um3": {"400 to 700 nm": 14, "700 to 1350 nm": 25}, "mean_interband_ε2_from_800_to_2500_nm": 3.3}, "structure": {"cell": {"a": 6.146, "c": 12.316}, "sites": [["Y", "4c", 0, 0.5, 0], ["Y", "4e", 0, 0, 0.2438], ["Sb", "2a", 0, 0, 0], ["Te", "2b", 0, 0, 0.5], ["Te", "4d", 0, 0.5, 0.25]], "relaxed_in": "r²SCAN+rVV10", "starting_structure": "a calculated one from the Alexandria database"}, "ground_state": {"method": "r²SCAN+rVV10", "program": "dft", "energy_above_hull_meV_per_atom": 12, "magnetic_order": "none"}, "notes_on_the_results": {"notes": ["The free electrons' plasma energy is 4.73 eV (5.2 across c and 3.7 along c). The plasmon is given for light polarised across c, where the crystal conducts best. With the transitions between bands, the lowest plasmon lies at 1.74 eV, where that polarisation's ε₁ rises through zero and ε₂, with the free electrons' part, is 2.2. With such a loss a zero counts only if its width is under a fifth of its energy, and this one's width is 0.34 eV. By axis, the lowest plasmons are: 1.74 eV across c and none under 8 eV (a zero at 1.75 eV is too damped) along c.", "Up to 8 eV, the mean ε₂ of the transitions between bands has a local peak of 10 at 5.1 eV. For light polarised across c, the ε₂ of the transitions between bands is already over 1 at 0.3 eV, the lowest energy that is looked at, so no onset is given. It is over 1 at the plasmon, so no clear window, in which it would stay under 1, opens there.", "Between 0.5 and 5 eV, a small sphere of it in water absorbs with its most prominent peak at 1.52 eV, where its cross-section for each volume is 77 μm² per μm³ and ε is −3.6 + 2.1i. The sphere's plasmon needs ε₁ near −3.5 and a small ε₂.", "From 5.99 eV to 6.21 eV, ε₁ is negative for one polarisation and positive for another, and that is the widest of several such stretches. But to count as hyperbolic it has to be larger in size than ε₂ in both, and no such range is 0.05 eV wide. Within that stretch it comes nearest at 6.17 eV, where ε is −0.45 + 7.9i across c and 0.46 + 8.8i along c."]}, "run_times": {"this_property": ["r²SCAN+rVV10 single point with independent-particle optics (8 atoms, 245 k-points, 140 bands, k·p interpolation between the k-points): 43 s on 4 vCPUs (AMD EPYC)."]}}